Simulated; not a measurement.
{"formula": "SrRh6Bi4", "space_group": "P-6m2", "property": "relaxed structure and formation energy", "method": {"name": "r²SCAN", "program": "dft", "known_error": "On compounds other than oxides and halides in our tests, it missed measured formation enthalpies by 0.06 eV per atom and volumes by 1.6% on average. Its competing phases and elements may have used any of our builds. Put on one zero, their energies agreed within 0.13 meV per atom in nine of ten, but about one magnetic run in fifty ended in another state."}, "notes": ["A learned potential took the relaxation's first steps, and DFT finished it. No distortion of lower symmetry was looked for, except any that an order of spins or orbitals brings, so the crystal may be unstable against one.", "The hull is built from a list of measured and predicted phases of these elements, in the same method. Most of those were relaxed by a learned potential and then loosely by DFT, which in a few left the potential's cell as it was.", "In our tests the cohesive energies of 22 transition metals missed by 0.4 eV per atom on average, and a compound carries its elements' errors in proportion.", "Without spin–orbit coupling, which lowers free atoms of Tl, Pb, Bi and Po, the cohesive energy is too high.", "The states at the Fermi level are averaged over about 0.1 eV.", "A label such as Rh1 counts that element's sites, in the structure's order.", "The formation energy is relative to fcc Sr (ferromagnetic in r²SCAN, unlike the real metal; the moments lower that metal by about 8 meV per Sr atom), fcc Rh and rhombohedral Bi.", "Our list of phases has no other structure of this formula, so none was compared."], "structure": {"cell": {"a": 7.799, "c": 4.172}, "sites": [["Sr", "1a", 0, 0, 0], ["Rh", "3j", 0.5377, 0.4623, 0], ["Rh", "3k", 0.2046, 0.7954, 0.5], ["Bi", "1c", "1/3", "2/3", 0], ["Bi", "3k", 0.8103, 0.1897, 0.5]], "relaxed_in": "r²SCAN", "before_relaxation": {"source": "a calculated one from the Alexandria database", "space_group": "P-6m2", "cell": {"a": 7.861, "c": 4.207}, "sites": [["Sr", "1a", 0, 0, 0], ["Rh", "3j", 0.5378, 0.4622, 0], ["Rh", "3k", 0.2042, 0.7958, 0.5], ["Bi", "1c", "1/3", "2/3", 0], ["Bi", "3k", 0.8101, 0.1899, 0.5]]}}, "values": {"formation_energy_eV_per_atom": -0.228, "energy_above_hull_meV_per_atom": 62, "cohesive_energy_eV_per_atom": 4.19, "band_gap_eV": 0.0, "states_at_fermi_level_per_eV_per_atom": 0.51, "unenhanced_sommerfeld_coefficient_mJ_per_K2_per_mol_of_atoms": 1.2, "density_g_per_cm3": 11.64, "volume_Å3_per_atom": 19.98, "magnetic_order": "none", "formation_energy_with_spin_orbit_eV_per_atom": -0.171, "band_gap_with_spin_orbit_eV": 0.0, "states_at_fermi_level_with_spin_orbit_per_eV_per_atom": 0.52, "dimensions_of_bonding": 3, "is_polar": false, "nearest_neighbours_Å": {"Rh–Bi": 2.67, "Sr–Bi": 3.3}, "neighbours": {"Sr": "6 Bi at 3.30 Å and 6 Rh at 3.46 Å", "Rh1": "5 Bi (1 at 2.76 and 4 at 2.79 Å) and 6 Rh (2 at 3.02 and 4 at 3.19 Å)", "Rh2": "4 Bi (2 at 2.67 and 2 at 2.72 Å), 6 Rh (2 at 3.01 and 4 at 3.19 Å) and 2 Sr at 3.46 Å", "Bi1": "9 Rh (6 at 2.72 and 3 at 2.76 Å) [tricapped trigonal prism]", "Bi2": "6 Rh (2 at 2.67 and 4 at 2.79 Å), 2 Sr at 3.30 Å and 2 Bi at 3.36 Å"}, "lowest_mixture_of_other_formulas": [{"formula": "RhBi", "space_group": "P6_3/mmc", "share_of_atoms": 0.591, "formation_energy_eV_per_atom": -0.192, "structure_is_from": "the Materials Project"}, {"formula": "Rh", "share_of_atoms": 0.25}, {"formula": "Sr4Bi3", "space_group": "Pbam", "share_of_atoms": 0.159, "formation_energy_eV_per_atom": -1.114, "structure_is_by_analogy": true}], "energy_above_that_mixture_meV_per_atom": 62}, "notes_on_the_results": {"notes": ["The values with spin–orbit coupling rest on a further run, with no atom moved. All the others leave it out. In our tests on four compounds of Pb, formation energies lay 0.12 eV per atom below measured enthalpies on average without the coupling, and 0.03 below with it. The coupling's change in the states at the Fermi level is only rough, above all near a band's edge, since its tetrahedra aren't corrected for the bands' curvature.", "The Sr₄Bi₃ in the mixture lies 25 meV per atom below a measured form, which is in space group I-43d (COD 4344124).", "The relaxed crystal is itself among the listed phases, one built by analogy.", "No lower state came from starting with parallel spins."]}, "run_times": {"relaxation_and_ground_state": ["The learned potential PET-MAD, first guess at the structure, which DFT may not use (11 atoms): 9 s on 4 vCPUs (AMD EPYC).", "r²SCAN single point, 5 runs (11 atoms): from 12 s (225 k-points, light settings) to 26 s (225 k-points, spin-polarised, light settings) on 4 vCPUs (AMD EPYC), summing to 1.8 min.", "r²SCAN relaxation (11 atoms, 225 k-points, 5 steps): 13 s on 16 vCPUs (AMD EPYC).", "r²SCAN single point with band energies (11 atoms, 250 k-points, bands at 120 k-points): 21 s on 16 vCPUs (AMD EPYC).", "r²SCAN single point with density of states (11 atoms, 112 k-points, 896-point k-mesh for the density of states): 36 s on 4 vCPUs (AMD EPYC).", "r²SCAN+SOC single point with density of states (11 atoms, 112 k-points, 896-point k-mesh for the density of states): 34 s on 16 vCPUs (AMD EPYC).", "Together these used 28 vCPU-minutes."]}}